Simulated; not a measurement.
{"formula": "NiB", "space_group": "Cmcm", "property": "relaxed structure and ground state", "method": {"name": "RPBE", "program": "dft", "in_general": "The crystal is relaxed with density functional theory in a plane-wave PAW code, using RPBE, a GGA functional, with spin. DFT starts from a learned potential's guess (PET-MAD or PET-OMat) where that lies near the starting structure, and from the starting structure too where the guess goes far. A few collinear magnetic orders are tried wherever a moment survives, and the relaxation keeps the starting symmetry unless such an order lowers it. All this is at 0 K, for perfectly ordered crystals, without zero-point energy, spin–orbit coupling, a Hubbard U or long-range dispersion forces."}, "structure": {"cell": {"a": 2.974, "b": 7.412, "c": 3}, "sites": [["Ni", "4c", 0, 0.1468, 0.25], ["B", "4c", 0, 0.4335, 0.25]], "relaxed_in": "RPBE", "starting_structure": "a measured one from the Crystallography Open Database", "before_relaxation": {"space_group": "Cmcm", "cell": {"a": 2.925, "b": 7.396, "c": 2.966}, "sites": [["Ni", "4c", 0, 0.146, 0.25], ["B", "4c", 0, 0.44, 0.25]]}}, "values": {"volume_Å3_per_atom": 8.26, "density_g_per_cm3": 6.98, "formation_energy_eV_per_atom": -0.226, "band_gap_eV": 0.0, "magnetic_order": "none"}, "measured": ["Measured at an unlisted temperature: a = 2.925 Å, b = 7.396 Å and c = 2.966 Å (Wyckoff, Crystal Structures, volume 1, 1963; COD 9008947). The relaxed volume is 3.1% larger. In the measured cell, the relaxed fractional coordinates put every atom within 0.05 Å of its measured place."], "notes_on_the_results": {"notes": ["Relaxed NiB: space group Cmcm, 4 atoms in the primitive cell, 8.26 Å³ per atom, 6.98 g/cm³", "Neighbours: Ni has 7 B (1 at 2.12, 2 at 2.17 and 4 at 2.19 Å) and 6 Ni (4 at 2.61 and 2 at 2.64 Å). B has 2 B at 1.79 Å (113° apart) and 7 Ni (1 at 2.12, 2 at 2.17 and 4 at 2.19 Å).", "Formation energy: −0.226 eV per atom, from ferromagnetic fcc Ni (space group Fm-3m) and α-rhombohedral B (space group R-3m).", "Magnetism: no moments. No lower state came from starting with parallel spins.", "Band gap (RPBE): none, so it is a metal. Its electrons could fill whole bands, but these overlap the next by at least 1.85 eV. The density of states at the Fermi level, averaged over about 0.1 eV, is 0.30 per eV per atom."]}, "run_times": {"this_calculation": ["RPBE single point, 4 runs (4 atoms): from 7 s (270 k-points, spin-polarised) to 11 s (900 k-points, spin-polarised, light settings) on 4 vCPUs (AMD EPYC), summing to 34 s.", "RPBE relaxation (4 atoms, 1,200 k-points, 7 steps): 19 s on 4 vCPUs (AMD EPYC).", "RPBE relaxation (4 atoms, 6,318 k-points, 8 steps): 13 s on 16 vCPUs (AMD EPYC).", "RPBE single point with band energies (4 atoms, 1,280 k-points, bands at 1,002 k-points): 15 s on 4 vCPUs (Intel Xeon).", "Together these used 8.0 vCPU-minutes."]}}